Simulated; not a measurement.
{"material": "amorphous Al₇₇P₁₅La₈ oxide", "family": "silicate glasses and oxynitrides", "design": {"base": "Al", "second": "P", "second_percent": 15, "third": "La", "third_percent": 8, "fourth": null, "fourth_percent": 0, "nitrogen": 0}, "nominal_atomic_percent": {"Al": 29.06, "La": 3.02, "O": 62.26, "P": 5.66}, "method": "One cell of this glass, which learned potentials quenched from the melt and DFT then relaxed. One cell's values scatter about the glass's. Springs kept the hot anions from pairing. So fast a quench leaves more disorder than a real glass has, and the composition may really crystallise or unmix. VASP then calculated the cells in r²SCAN+rVV10 at one k-point, without spin. A cell counts as relaxed if no force is over 0.15 eV/Å. A learned potential proposes how the ions follow a strain or a field, and directions in which it slides are pinned. That can leave one cell's modulus a fifth too high. The moduli are Voigt's averages, an upper bound. Neighbours are counted within 1.32 times the cation's usual distance to its three nearest anions, and their means are over the cations. The mean bond length averages each kind of bond's median. The formation energy is from the elements' crystals and molecules, whose runs had their own cutoff and k-meshes, with no correction. The electrons' responses are plain r²SCAN's. The spectrum is of independent electrons on a finer mesh, with the empty bands raised by HSE06's shift. Tauc's line is fitted where α is 30,000 to 200,000 per cm, and no gap is given where it ends well below the cells' lowest transitions. The index is at 633 nm, from ε∞ in a finite field, with that spectrum's dispersion.", "check_against_measurements": {"summary": "Against measurements on dense films and bulk glasses of oxides and oxynitrides, this method's mean error, and its root-mean-square error in a change, were: density 1% low and 5% (45 cases); Young's modulus 18% low and 21% (29 cases); index 1% high and 3% (34 cases); dielectric constant κ 3% low and 37% (76 cases); Tauc gap 13% low and 23% (31 cases, and 1 with no value). Over amorphous materials of all sorts, they were 1% high and 2% for 50 bond lengths, and 1% high and 13% for 53 coordination numbers. No formation energy or thermal conductivity was compared.", "properties": {"density": {"bar": "met", "least_change_taken_as_resolved": "12%"}, "Young's modulus": {"bar": "missed, with an error in a change of 21% (23% among films), against a bar of 11% and 64% for predicting no change", "least_change_taken_as_resolved": "26%"}, "refractive index": {"bar": "missed, with an error in a change of 4.1% among films, against a bar of 3.5% and 19% for predicting no change", "least_change_taken_as_resolved": "7%"}, "dielectric constant κ": {"bar": "missed, with an error in a change of 37% (45% among films), against a bar of 15% and 90% for predicting no change", "least_change_taken_as_resolved": "57%"}, "Tauc gap": {"bar": "missed, with an error in a change of 23%, against a bar of 9% and 39% for predicting no change", "least_change_taken_as_resolved": "26%"}, "mean bond length": {"bar": "missed, with an error in a change of 2.7% among films, against a bar of 2% and 22% for predicting no change", "least_change_taken_as_resolved": "4%"}, "mean coordination number": {"bar": "missed, with an error in a change of 13% (15% among films), against a bar of 10% and 69% for predicting no change", "least_change_taken_as_resolved": "17%"}}}, "atoms_in_the_cell": {"Al": 29, "La": 3, "O": 63, "P": 6}, "density_g_per_cm3": 3.372, "youngs_modulus_gpa": 108.49, "mean_coordination": 4.632, "mean_bond_length_angstrom": 1.852, "formation_energy_ev_per_atom": -3.127, "static_dielectric_constant": 9.522, "refractive_index": 1.669, "tauc_gap_ev": 6.428, "bulk_modulus_gpa": 96.233, "shear_modulus_gpa": 41.342, "electronic_dielectric_constant": 2.751, "hse06_gap_between_levels_at_gamma_ev": 5.599, "failures": [], "structure_from_the_learned_potential": {"cubic_cell_side_angstrom": 10.549, "positions_angstrom": {"Al": [[8.597, 0.039, 5.328], [3.435, 5.486, 6.65], [1.055, 6.285, 4.842], [6.577, 5.631, 7.011], [5.447, 8.88, 7.729], [7.075, 1.925, 3.836], [1.528, 1.343, 9.974], [1.18, 9.931, 1.538], [2.912, 1.125, 6.944], [1.307, 0.189, 4.707], [9.207, 4.569, 1.519], [1.933, 6.184, 9.315], [0.067, 3.941, 9.216], [7.956, 8.383, 0.106], [6.83, 7.932, 5.901], [5.431, 0.137, 5.258], [10.317, 1.743, 7.472], [1.815, 3.174, 5.307], [2.83, 8.977, 9.541], [9.524, 6.899, 8.433], [7.792, 5.271, 9.957], [10.014, 8.298, 5.648], [0.923, 2.43, 2.385], [8.507, 9.786, 8.074], [2.492, 8.425, 6.904], [4.946, 3.079, 5.87], [5.121, 0.81, 2.188], [9.533, 4.884, 6.584], [3.059, 3.332, 8.651]], "La": [[6.355, 5.447, 3.182], [8.657, 1.374, 0.453], [3.511, 8.429, 3.989]], "O": [[8.651, 9.785, 9.891], [3.157, 3.148, 6.822], [4.458, 1.282, 6.078], [6.488, 4.738, 8.831], [9.014, 0.656, 7.074], [4.791, 10.465, 3.655], [8.207, 8.268, 1.824], [4.353, 4.678, 2.477], [9.792, 8.084, 3.721], [3.466, 3.244, 4.365], [1.293, 7.917, 5.573], [2.091, 3.733, 2.348], [0.061, 3.881, 4.75], [8.497, 6.928, 9.859], [4.654, 3.151, 9.399], [5.119, 7.795, 2.246], [1.316, 1.815, 3.989], [7.032, 2.418, 9.67], [9.927, 2.978, 1.783], [9.753, 8.439, 7.677], [8.401, 5.72, 7.637], [8.658, 4.56, 3.314], [6.923, 6.351, 5.259], [6.776, 9.864, 8.055], [8.348, 3.951, 5.678], [1.79, 10.073, 10.325], [3.58, 7.204, 6.235], [9.963, 10.033, 1.942], [8.25, 8.875, 5.855], [10.043, 6.319, 5.696], [5.431, 9.029, 5.811], [8.191, 10.035, 3.576], [1.635, 3.356, 9.752], [10.44, 1.568, 9.234], [7.508, 5.136, 1.143], [3.037, 5.203, 8.385], [2.756, 1.412, 8.671], [0.289, 5.738, 8.807], [1.939, 7.795, 8.564], [9.19, 4.164, 10.199], [10.211, 3.54, 7.529], [3.772, 8.078, 0.161], [3.811, 9.312, 8.118], [4.963, 10.058, 1.007], [2.007, 6.023, 0.541], [6.224, 7.305, 7.519], [1.204, 1.684, 6.401], [8.858, 2.144, 4.064], [1.026, 8.104, 1.33], [6.753, 1.473, 2.179], [1.224, 1.219, 1.2], [6.999, 0.837, 5.212], [1.916, 9.85, 3.209], [1.712, 6.508, 3.13], [4.028, 2.183, 2.109], [10.339, 5.913, 1.652], [6.214, 8.154, 10.534], [6.057, 3.223, 4.372], [5.065, 4.873, 6.341], [2.034, 5.043, 5.604], [2.499, 10.078, 6.014], [10.324, 10.103, 5.209], [6.115, 2.802, 7.339]], "P": [[9.138, 3.61, 4.415], [6.052, 3.167, 8.802], [1.131, 6.63, 1.658], [9.08, 9.073, 2.809], [5.043, 8.518, 0.894], [3.526, 3.459, 2.807]]}}, "structure_relaxed_by_dft": {"cubic_cell_side_angstrom": 10.562, "positions_angstrom": {"Al": [[8.613, 0.025, 5.332], [3.435, 5.492, 6.659], [1.064, 6.29, 4.844], [6.578, 5.634, 7.024], [5.451, 8.888, 7.747], [7.088, 1.915, 3.853], [1.524, 1.344, 9.984], [1.183, 9.941, 1.534], [2.913, 1.137, 6.95], [1.308, 0.185, 4.707], [9.231, 4.573, 1.518], [1.928, 6.187, 9.328], [0.062, 3.936, 9.223], [7.965, 8.394, 0.102], [6.838, 7.941, 5.919], [5.444, 0.137, 5.282], [10.324, 1.754, 7.473], [1.812, 3.177, 5.311], [2.825, 8.989, 9.545], [9.531, 6.905, 8.439], [7.799, 5.275, 9.974], [10.025, 8.304, 5.638], [0.932, 2.426, 2.387], [8.528, 9.806, 8.094], [2.49, 8.431, 6.904], [4.949, 3.081, 5.88], [5.123, 0.82, 2.202], [9.537, 4.895, 6.582], [3.061, 3.338, 8.664]], "La": [[6.386, 5.447, 3.193], [8.652, 1.382, 0.469], [3.517, 8.453, 3.998]], "O": [[8.66, 9.806, 9.909], [3.165, 3.154, 6.838], [4.46, 1.285, 6.085], [6.506, 4.736, 8.837], [9.033, 0.65, 7.077], [4.81, 10.49, 3.674], [8.221, 8.3, 1.82], [4.358, 4.694, 2.52], [9.805, 8.092, 3.712], [3.464, 3.243, 4.379], [1.29, 7.926, 5.575], [2.098, 3.734, 2.359], [0.067, 3.88, 4.745], [8.494, 6.937, 9.862], [4.66, 3.161, 9.399], [5.11, 7.82, 2.249], [1.321, 1.813, 3.991], [7.034, 2.418, 9.682], [9.953, 2.976, 1.78], [9.755, 8.449, 7.685], [8.408, 5.735, 7.633], [8.676, 4.536, 3.309], [6.923, 6.359, 5.27], [6.799, 9.858, 8.043], [8.368, 3.951, 5.671], [1.768, 10.076, 10.325], [3.575, 7.207, 6.225], [9.985, 10.05, 1.948], [8.266, 8.869, 5.837], [10.058, 6.323, 5.689], [5.439, 9.04, 5.827], [8.209, 10.052, 3.578], [1.635, 3.362, 9.76], [10.448, 1.585, 9.241], [7.528, 5.146, 1.15], [3.034, 5.212, 8.391], [2.752, 1.409, 8.682], [0.283, 5.742, 8.821], [1.937, 7.799, 8.571], [9.203, 4.171, 10.213], [10.211, 3.551, 7.532], [3.777, 8.108, 0.156], [3.814, 9.312, 8.124], [4.948, 10.082, 1.025], [2.007, 6.039, 0.543], [6.215, 7.305, 7.53], [1.201, 1.697, 6.41], [8.874, 2.134, 4.08], [1.027, 8.113, 1.338], [6.767, 1.475, 2.188], [1.247, 1.219, 1.201], [7.017, 0.826, 5.228], [1.922, 9.862, 3.21], [1.712, 6.512, 3.131], [4.043, 2.202, 2.124], [10.355, 5.922, 1.655], [6.219, 8.199, 10.561], [6.064, 3.212, 4.387], [5.065, 4.875, 6.353], [2.035, 5.045, 5.613], [2.493, 10.097, 6.027], [10.339, 10.111, 5.205], [6.122, 2.8, 7.349]], "P": [[9.16, 3.6, 4.416], [6.06, 3.168, 8.81], [1.132, 6.639, 1.663], [9.097, 9.092, 2.81], [5.041, 8.546, 0.899], [3.533, 3.47, 2.825]]}}, "run_times": ["melt and quench on the learned potential PET-MAD-S 1.6 (with VASP's single points, to correct its pressure), 6 runs (100 to 101 atoms): 6,275 to 7,086 s each on 4 vCPUs (AMD EPYC).", "r²SCAN+rVV10 relaxation in VASP, 6 runs (100 to 101 atoms): 210 to 401 s each on 16 vCPUs (AMD EPYC, Intel Xeon).", "r²SCAN response to a field in VASP, 4 runs (100 to 101 atoms): 543 to 1,427 s each on 16 vCPUs (AMD EPYC, Intel Xeon).", "r²SCAN+rVV10 force constants in VASP, 4 runs (100 to 101 atoms): 455 to 815 s each on 16 vCPUs (AMD EPYC).", "r²SCAN+rVV10 elastic constants in VASP, 6 runs (100 to 101 atoms): 555 to 1,708 s each on 16 vCPUs (AMD EPYC).", "HSE06 levels in VASP, 4 runs (100 to 101 atoms): 138 to 221 s each on 16 vCPUs (AMD EPYC, Intel Xeon).", "r²SCAN optical spectrum in VASP, 4 runs (100 to 101 atoms): 437 to 660 s each on 16 vCPUs (AMD EPYC, Intel Xeon)."]}